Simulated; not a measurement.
{"material": "amorphous SiO₂/largely crystalline HfO₂ with an oxide layer of 50% Lu and 50% Tl", "family": "dipole layers between amorphous silica and largely crystalline hafnia", "design": {"dopant": "Tl", "codopant": "Lu", "share": 50}, "added_cations_1e14_per_cm2": {"Lu": 3.63, "Tl": 3.63}, "method": "Learned potentials made this structure. NEP89 quenched the two films, and PET-MAD relaxed them, and then, with every mass set to 25 u, melted the middle of the stack at 5000 K, held it at 3200 K for 4.5 ps, cooled it to 1400 K in 9 ps and then to 100 K, and relaxed it. r²SCAN at 500 eV (PAW, Γ point, dipole correction) then relaxed it for up to 12 steps, towards 0.12 eV/Å. Atoms tagged 0 stayed where the potentials put them, and those tagged 2 moved as one body. The undoped stacks' and crystalline oxides' values were calculated beforehand in the DFT code, with the same PAW files. A threshold shift is the vacuum step of a blank, which is the same stack with a layer of HfO₂, less this stack's.", "check_against_measurements": "This method missed its check: for six elements, differences between mean shifts were 0.32 V off, where 0.25 was allowed and predicting no change gives 0.44. That supports a large change's direction, and not its size. The other quantities are unchecked. No measured shift was compared for Lu. No measured shift was compared for Tl.", "limits": "There is no silicon channel, gate metal or fixed charge, and the layer was put at the interface by hand. The potentials have no explicit long-range electrostatics. PET-MAD's energies favour large dipoles more than r²SCAN's do, so it probably exaggerates differences between layers. The slab's free faces can set its gap. The melt's height is fixed by an assumed volume for each oxide, which the added thickness mostly repeats.", "note": "This is one small glass. Its step scatters from glass to glass by 0.6 to 1.2 V, depending on the layer, so only the mean of many is a prediction. A state's shares are as the DFT code divides it among the atoms, and another division would give other shares.", "zero_of_the_shifts": "The blank only adds HfO₂ to HfO₂, which should shift nothing, yet its vacuum step lies 0.26 ± 0.05 V from that of the stack with no layer, for an unknown cause. So the zero of these shifts is unsure by about that much, and those from the blank were mostly more negative than the measured ones.", "threshold_shift_of_all_cells_V": {"mean": -0.734, "standard_error": 0.084, "cells": 125, "mean_from_the_stack_with_no_layer": -0.454}, "r2SCAN": {"vacuum_step_hafnia_less_silica_eV": -1.098, "slab_gap_eV": 3.915, "highest_filled_state_shares": {"O": 0.71, "Si": 0.03, "Hf": 0.0, "Tl": 0.26, "Lu": 0.01}, "lowest_empty_state_shares": {"O": 0.43, "Si": 0.02, "Hf": 0.25, "Tl": 0.28, "Lu": 0.01}, "threshold_shift_V": -0.529, "largest_force_left_eV_per_angstrom": 0.064, "dopants": {"Lu": {"effective_coordination_number": 5.73, "oxygen_bond_angstrom": 2.232, "share_of_its_oxygens_on_Si": 0.48, "share_of_its_oxygens_on_Hf": 0.65}, "Tl": {"effective_coordination_number": 4.61, "oxygen_bond_angstrom": 2.804, "share_of_its_oxygens_on_Si": 0.84, "share_of_its_oxygens_on_Hf": 0.42}}, "Si_O_Si_bridges": 41, "oxygens_on_one_Si": 15, "O_O_bonds": 0}, "structure_from_the_learned_potentials": {"cell_angstrom": [10.5, 10.5, 29.0], "elements": "O O O Si O Si Si Si O O O O O O Si O Si Si O O O O O O Si O Si O O Si Si Si O Si O O O Si Si O O O O O O O O Si O O O Si O Si O O O O O O Si O Si O Si O Si O Si O Si O O O O O O O Hf O O O O O O Hf Hf Hf O Hf O Hf O O Hf O O O O O O O O O O Hf O O Hf O O O O Hf O Hf Hf O O O O Hf O Hf O O Hf O O O Hf Hf O O Hf Hf Hf Hf O Hf Hf O O Hf Tl O O O Lu Tl Lu O O Lu O O Tl Lu Tl O", "tags": "1010001111111110011110001100010101011111001110111010111000000010011100001121121121221222111112221212112112221122111122222121122111112122222122211111111111111111", "positions_angstrom": [[5.406, 6.599, 11.843], [4.009, 0.845, 5.776], [3.374, 0.044, 12.703], [4.506, 9.771, 5.891], [3.148, 3.468, 6.244], [2.521, 4.906, 6.84], [3.839, 5.11, 9.702], [8.686, 2.988, 9.242], [6.514, 0.095, 17.135], [2.428, 7.576, 12.638], [8.884, 8.102, 15.06], [8.844, 7.927, 12.478], [2.945, 6.145, 10.554], [7.17, 6.442, 13.858], [6.245, 1.675, 17.211], [4.399, 2.02, 8.136], [7.486, 9.611, 6.083], [3.754, 2.129, 9.768], [4.979, 1.659, 10.719], [7.088, 2.538, 9.572], [6.713, 8.373, 10.924], [7.993, 0.663, 5.942], [10.472, 0.589, 6.326], [8.596, 8.468, 5.668], [5.78, 7.105, 13.31], [7.761, 6.31, 10.491], [9.773, 7.464, 6.224], [3.448, 8.718, 5.18], [9.188, 4.302, 8.354], [6.478, 1.18, 10.218], [3.411, 1.947, 6.839], [8.732, 7.036, 13.853], [0.634, 7.739, 5.335], [2.375, 1.178, 12.262], [2.069, 1.305, 7.497], [1.226, 8.021, 10.121], [3.79, 8.685, 10.626], [8.229, 7.817, 10.992], [2.926, 7.187, 14.137], [9.308, 3.14, 10.694], [2.666, 6.396, 6.132], [0.243, 10.16, 8.722], [0.366, 3.43, 14.606], [2.494, 1.43, 10.619], [2.546, 2.343, 13.554], [9.349, 5.873, 6.152], [5.93, 10.291, 9.495], [2.613, 7.685, 10.974], [9.207, 8.619, 10.041], [8.902, 1.745, 8.22], [3.388, 3.639, 10.17], [9.834, 4.478, 6.865], [5.433, 5.245, 9.867], [1.0, 2.028, 14.123], [0.726, 1.198, 12.682], [1.863, 9.152, 7.02], [10.144, 7.732, 7.801], [6.03, 9.548, 5.31], [9.42, 3.087, 6.06], [0.948, 4.583, 7.014], [9.185, 1.55, 6.62], [3.348, 5.159, 8.198], [6.114, 6.709, 10.305], [7.209, 9.273, 7.646], [2.166, 7.961, 5.906], [6.359, 5.423, 18.03], [0.04, 8.596, 9.148], [0.531, 0.948, 15.264], [1.078, 0.036, 7.382], [4.611, 9.432, 7.489], [5.838, 8.989, 8.444], [5.655, 7.423, 8.832], [8.947, 5.589, 16.183], [5.494, 4.498, 20.247], [1.621, 4.332, 23.767], [7.057, 0.658, 11.617], [0.194, 7.901, 20.151], [4.06, 0.822, 23.817], [0.182, 0.72, 17.175], [0.585, 4.401, 20.089], [1.656, 2.585, 21.811], [9.211, 6.289, 18.546], [1.62, 0.831, 23.764], [6.873, 7.826, 23.768], [8.361, 4.093, 19.636], [5.498, 4.326, 22.294], [0.25, 4.328, 22.292], [8.166, 6.075, 23.392], [3.554, 4.172, 18.71], [8.646, 2.165, 19.824], [3.01, 1.897, 19.761], [4.561, 6.053, 18.802], [6.952, 8.108, 17.277], [4.063, 4.324, 23.818], [5.498, 0.824, 22.295], [9.311, 0.827, 23.82], [4.6, 1.864, 17.505], [1.658, 9.576, 21.81], [9.466, 2.181, 17.911], [9.314, 4.326, 23.818], [2.564, 6.847, 18.891], [7.966, 8.274, 19.653], [9.629, 2.579, 22.002], [5.13, 0.528, 19.828], [3.012, 8.426, 15.225], [8.164, 9.574, 23.393], [9.634, 9.58, 22.004], [4.381, 2.574, 22.004], [9.506, 9.511, 19.776], [4.26, 6.867, 16.986], [6.908, 6.077, 21.809], [9.632, 6.077, 21.998], [2.058, 6.014, 14.818], [8.889, 7.625, 17.006], [1.73, 9.809, 17.833], [0.334, 5.232, 15.528], [8.163, 2.576, 23.395], [4.383, 9.573, 22.002], [6.909, 9.571, 21.811], [6.872, 4.328, 23.765], [1.622, 7.825, 23.761], [6.366, 9.427, 19.013], [1.659, 6.073, 21.806], [2.47, 7.995, 17.194], [1.832, 1.794, 17.539], [4.383, 6.074, 22.002], [0.247, 0.83, 22.294], [10.364, 0.9, 20.092], [5.483, 7.579, 19.876], [0.616, 7.19, 17.012], [1.757, 3.321, 18.868], [4.878, 2.725, 19.596], [9.314, 7.824, 23.814], [9.603, 9.525, 17.709], [0.25, 7.826, 22.29], [5.501, 7.824, 22.295], [2.914, 6.074, 23.39], [2.913, 2.576, 23.393], [4.063, 7.824, 23.818], [0.619, 6.197, 19.107], [2.914, 9.573, 23.392], [6.906, 2.575, 21.812], [6.87, 0.825, 23.765], [3.322, 0.482, 18.384], [0.607, 4.52, 11.584], [7.854, 0.289, 19.648], [1.005, 4.616, 17.474], [4.504, 6.596, 14.217], [5.121, 9.809, 11.798], [7.388, 3.751, 12.141], [7.485, 6.097, 19.793], [6.741, 2.402, 18.645], [9.886, 5.933, 13.795], [7.947, 4.135, 17.417], [6.813, 2.708, 16.133], [5.776, 8.707, 13.672], [4.216, 3.94, 15.358], [5.339, 8.509, 15.987], [8.621, 0.186, 13.462], [4.31, 9.315, 17.76]]}, "structure_after_r2SCAN": {"cell_angstrom": [10.5, 10.5, 29.0], "elements": "O O O Si O Si Si Si O O O O O O Si O Si Si O O O O O O Si O Si O O Si Si Si O Si O O O Si Si O O O O O O O O Si O O O Si O Si O O O O O O Si O Si O Si O Si O Si O Si O O O O O O O Hf O O O O O O Hf Hf Hf O Hf O Hf O O Hf O O O O O O O O O O Hf O O Hf O O O O Hf O Hf Hf O O O O Hf O Hf O O Hf O O O Hf Hf O O Hf Hf Hf Hf O Hf Hf O O Hf Tl O O O Lu Tl Lu O O Lu O O Tl Lu Tl O", "tags": "1010001111111110011110001100010101011111001110111010111000000010011100001121121121221222111112221212112112221122111122222121122111112122222122211111111111111111", "positions_angstrom": [[5.393, 6.451, 11.648], [4.009, 0.845, 5.776], [3.403, -0.08, 12.637], [4.506, 9.771, 5.891], [3.148, 3.468, 6.244], [2.521, 4.906, 6.84], [3.874, 5.038, 9.673], [8.698, 2.981, 9.249], [6.244, -0.42, 16.787], [2.308, 7.467, 12.513], [8.857, 7.669, 14.887], [8.91, 7.593, 12.336], [2.998, 6.091, 10.51], [7.073, 6.162, 13.652], [5.99, 1.163, 16.867], [4.399, 2.02, 8.136], [7.486, 9.611, 6.083], [3.784, 2.088, 9.751], [4.998, 1.651, 10.722], [7.121, 2.522, 9.613], [6.762, 8.289, 10.944], [7.993, 0.663, 5.942], [10.472, 0.589, 6.326], [8.596, 8.468, 5.668], [5.693, 6.865, 13.146], [7.793, 6.246, 10.25], [9.773, 7.464, 6.224], [3.448, 8.718, 5.18], [9.188, 4.302, 8.354], [6.494, 1.169, 10.244], [3.411, 1.947, 6.839], [8.662, 6.654, 13.652], [0.634, 7.739, 5.335], [2.366, 0.993, 12.138], [2.069, 1.305, 7.497], [1.244, 7.965, 10.028], [3.789, 8.636, 10.584], [8.248, 7.695, 10.87], [2.8, 6.922, 13.953], [9.401, 3.064, 10.669], [2.666, 6.396, 6.132], [0.243, 10.16, 8.722], [0.154, 3.057, 14.406], [2.531, 1.312, 10.52], [2.412, 2.144, 13.429], [9.349, 5.873, 6.152], [5.953, 10.266, 9.514], [2.613, 7.624, 10.884], [9.227, 8.628, 10.043], [8.902, 1.745, 8.22], [3.385, 3.588, 10.17], [9.834, 4.478, 6.865], [5.475, 5.13, 9.683], [0.876, 1.703, 13.926], [0.711, 0.874, 12.473], [1.863, 9.152, 7.02], [10.144, 7.732, 7.801], [6.03, 9.548, 5.31], [9.42, 3.087, 6.06], [0.948, 4.583, 7.014], [9.185, 1.55, 6.62], [3.348, 5.159, 8.198], [6.152, 6.565, 10.167], [7.209, 9.273, 7.646], [2.166, 7.961, 5.906], [6.147, 4.915, 17.692], [0.044, 8.596, 9.13], [0.41, 0.561, 15.007], [1.078, 0.036, 7.382], [4.611, 9.432, 7.489], [5.838, 8.989, 8.444], [5.655, 7.423, 8.832], [8.78, 5.131, 15.924], [5.301, 4.02, 19.925], [1.37, 3.837, 23.435], [7.074, 0.63, 11.638], [-0.006, 7.426, 19.836], [3.809, 0.328, 23.485], [-0.013, 0.247, 16.894], [0.34, 3.884, 19.788], [1.405, 2.09, 21.479], [9.032, 5.777, 18.297], [1.369, 0.337, 23.432], [6.621, 7.331, 23.436], [8.119, 3.581, 19.274], [5.246, 3.831, 21.962], [-0.002, 3.834, 21.96], [7.914, 5.58, 23.06], [3.373, 3.681, 18.385], [8.426, 1.67, 19.482], [2.829, 1.441, 19.493], [4.352, 5.559, 18.504], [6.754, 7.62, 17.05], [3.811, 3.83, 23.486], [5.246, 0.329, 21.963], [9.059, 0.333, 23.488], [4.36, 1.336, 17.206], [1.407, 9.082, 21.478], [9.226, 1.683, 17.561], [9.062, 3.832, 23.486], [2.386, 6.349, 18.651], [7.794, 7.767, 19.349], [9.378, 2.085, 21.67], [4.946, 0.076, 19.601], [2.885, 8.12, 15.073], [7.913, 9.08, 23.061], [9.383, 9.085, 21.672], [4.13, 2.08, 21.672], [9.313, 9.031, 19.466], [4.069, 6.426, 16.728], [6.656, 5.582, 21.477], [9.381, 5.582, 21.666], [1.897, 5.734, 14.576], [8.686, 7.156, 16.811], [1.521, 9.322, 17.593], [0.193, 4.869, 15.334], [7.912, 2.082, 23.063], [4.131, 9.079, 21.67], [6.657, 9.076, 21.479], [6.621, 3.834, 23.433], [1.371, 7.33, 23.429], [6.146, 8.92, 18.805], [1.407, 5.578, 21.474], [2.285, 7.518, 16.98], [1.616, 1.3, 17.308], [4.131, 5.58, 21.67], [-0.005, 0.335, 21.962], [10.164, 0.426, 19.747], [5.283, 7.082, 19.61], [0.436, 6.698, 16.783], [1.573, 2.832, 18.6], [4.702, 2.241, 19.275], [9.063, 7.33, 23.482], [9.409, 9.051, 17.41], [-0.002, 7.331, 21.958], [5.249, 7.329, 21.963], [2.662, 5.579, 23.058], [2.661, 2.081, 23.061], [3.811, 7.329, 23.486], [0.43, 5.695, 18.856], [2.662, 9.078, 23.06], [6.655, 2.08, 21.48], [6.618, 0.33, 23.433], [3.097, -0.009, 18.165], [0.709, 4.478, 11.451], [7.646, -0.209, 19.334], [0.854, 4.144, 17.209], [4.372, 6.318, 13.964], [5.17, 9.7, 11.762], [7.795, 3.263, 12.508], [7.265, 5.575, 19.476], [6.523, 1.88, 18.29], [9.734, 5.477, 13.55], [7.73, 3.621, 17.063], [6.564, 2.197, 15.788], [5.691, 8.446, 13.578], [4.084, 3.686, 15.164], [5.165, 8.193, 15.806], [8.737, -0.34, 13.273], [4.123, 8.83, 17.644]]}, "run_times": ["melt and quench of 2 cells with the learned potential PET-MAD, 64 runs (160 atoms): 1,968 to 5,215 s each on 4 vCPUs (AMD EPYC, Intel Xeon).", "r²SCAN relaxation, 125 runs (160 atoms): 128 to 1,288 s each on 16 vCPUs (AMD EPYC, Intel Xeon).", "HSE06 single point, 4 runs (160 atoms): 514 to 918 s each on 16 vCPUs (AMD EPYC, Intel Xeon)."]}